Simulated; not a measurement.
{"formula": "KNa2AgCl4", "space_group": "Cmcm", "property": "relaxed structure and formation energy", "method": {"name": "r²SCAN+rVV10", "program": "dft"}, "notes": ["A learned potential took the relaxation's first steps, and DFT finished it. No distortion of lower symmetry was looked for, except any that an order of spins or orbitals brings, so the crystal may be unstable against one.", "The hull is built from a list of measured and predicted phases of these elements, in the same method. Most of those were relaxed by a learned potential and then loosely by DFT, which in a few left the potential's cell as it was.", "In our tests the cohesive energies of 22 transition metals missed by 0.4 eV per atom on average, and a compound carries its elements' errors in proportion.", "A label such as Cl1 counts that element's sites, in the structure's order.", "The formation energy is relative to bcc K, bcc Na, fcc Ag and Cl₂ molecules.", "Our list of phases has no other structure of this formula, so none was compared.", "r²SCAN+rVV10 puts Cu's and Ag's filled d levels too high, so such a compound's gap is typically 1 to 2 eV too narrow, and can close."], "values": {"formation_energy_eV_per_atom": -1.767, "energy_above_hull_meV_per_atom": 47, "cohesive_energy_eV_per_atom": 3.22, "band_gap_eV": 3.69, "gap_is_direct": true, "least_direct_gap_eV": 3.69, "density_g_per_cm3": 2.83, "volume_Å3_per_atom": 24.54, "magnetic_order": "none", "dimensions_of_bonding": 3, "is_polar": false, "nearest_neighbours_Å": {"Ag–Cl": 2.53, "Na–Cl": 2.74, "K–Cl": 3.07}, "neighbours": {"K": "8 Cl (2 at 3.07, 4 at 3.17 and 2 at 3.93 Å) and 3 Ag (2 at 3.75 and 1 at 3.76 Å) [1 more Cl at 4.62 Å]", "Na": "6 Cl at 2.74 to 3.08 Å [NaCl₆ octahedron, uneven bonds, angles 83 to 99°]", "Ag": "4 Cl (2 at 2.53 and 2 at 2.54 Å) [AgCl₄ tetrahedron, angles 98 to 113°]", "Cl1": "4 Na at 2.76 Å and 2 K at 3.93 Å", "Cl2": "2 Ag at 2.53 Å (108° apart), 2 K at 3.07 Å and 2 Na at 3.08 Å", "Cl3": "1 Ag at 2.54 Å, 3 Na (1 at 2.74 and 2 at 2.90 Å) and 2 K at 3.17 Å"}, "shortest_distances_of_other_pairs_Å": {"Na–Ag": 3.47, "Na–Na": 3.69}, "lowest_mixture_of_other_formulas": [{"formula": "NaCl", "space_group": "Fm-3m", "share_of_atoms": 0.5, "formation_energy_eV_per_atom": -2.147, "structure_is_from": "the Materials Project"}, {"formula": "AgCl", "space_group": "Fm-3m", "share_of_atoms": 0.25, "formation_energy_eV_per_atom": -0.673, "structure_is_from": "the Materials Project"}, {"formula": "KCl", "space_group": "Fm-3m", "share_of_atoms": 0.25, "formation_energy_eV_per_atom": -2.288, "structure_is_from": "the Materials Project"}], "energy_above_that_mixture_meV_per_atom": 47}, "structure": {"cell": {"a": 4.102, "b": 13.793, "c": 13.88}, "sites": [["K", "4c", 0, 0.1339, 0.25], ["Na", "8f", 0, 0.3753, 0.0487], ["Ag", "4c", 0, 0.8616, 0.25], ["Cl", "4a", 0, 0, 0], ["Cl", "4c", 0, 0.4686, 0.25], ["Cl", "8f", 0, 0.2593, 0.6116]], "relaxed_in": "r²SCAN+rVV10", "before_relaxation": {"source": "a calculated one from the Alexandria database", "space_group": "Cmcm", "cell": {"a": 4.154, "b": 14.108, "c": 14.479}, "sites": [["K", "4c", 0, 0.1348, 0.25], ["Na", "8f", 0, 0.3746, 0.0449], ["Ag", "4c", 0, 0.8613, 0.25], ["Cl", "4a", 0, 0, 0], ["Cl", "4c", 0, 0.4671, 0.25], ["Cl", "8f", 0, 0.2569, 0.6131]]}}, "notes_on_the_results": {"notes": ["Through its 6 Cl, Na shares edges with 5 Na and 2 Ag, and corners with 3 Na (Na–Cl–Na 131 to 180°) and 1 Ag. Through its 4 Cl, Ag shares edges with 4 Na, and corners with 2 Na and 2 Ag (Ag–Cl–Ag 108°). That count leaves out K.", "No moments survive from a start with parallel spins.", "The band gap is direct, at Γ."], "on_the_method": {"known_error": "On compounds with a large volume per atom in our tests, it missed measured formation enthalpies by 0.06 eV per atom and volumes by 1.7% on average. Its competing phases and elements may have used any of our builds. Put on one zero, their energies agreed within 0.13 meV per atom in nine of ten, but about one magnetic run in fifty ended in another state."}}, "run_times": {"relaxation_and_ground_state": ["The learned potential PET-MAD, first guess at the structure, which DFT may not use (16 atoms): 12 s on 4 vCPUs (Intel Xeon).", "r²SCAN+rVV10 single point, 2 runs (16 atoms): 25 s (96 k-points) and 38 s (24 k-points, spin-polarised) on 4 vCPUs (Intel Xeon).", "r²SCAN+rVV10 relaxation (16 atoms, 24 k-points, 6 steps): 10 s on 16 vCPUs (Intel Xeon).", "r²SCAN+rVV10 single point with band energies (16 atoms, 24 k-points, bands at 60 k-points): 21 s on 16 vCPUs (Intel Xeon).", "r²SCAN+rVV10 single point with band energies (16 atoms, 24 k-points, bands at 6 k-points): 25 s on 4 vCPUs (Intel Xeon).", "Together these used 15 vCPU-minutes."]}}